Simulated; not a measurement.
{"formula": "Ba2Pt4AuGe3", "space_group": "P-4m2", "property": "Mössbauer parameters", "of": {"nucleus": "197Au"}, "method": {"name": "r²SCAN", "program": "dft", "known_error": "Those of linear gold(I) were 11 to 38% too small, and those of square-planar gold(III) up to 1.9 mm/s off, most of all where the measured one is near zero."}, "notes": ["Spin–orbit coupling is left out, which can move the gradients at and beside Pt and Au. In our tests it moved some heavy elements' by next to nothing, and Bi's in Bi₂Se₃ by over half.", "The line was fitted to shifts from −1.47 to +2.45 mm/s, so one outside that range may be further off."], "structure": {"cell": {"a": 4.583, "c": 10.156}, "sites": [["Ba", "2g", 0, 0.5, 0.254], ["Pt", "1a", 0, 0, 0], ["Pt", "1b", 0.5, 0.5, 0], ["Pt", "2g", 0, 0.5, 0.6414], ["Au", "1c", 0.5, 0.5, 0.5], ["Ge", "1d", 0, 0, 0.5], ["Ge", "2g", 0, 0.5, 0.8866]], "relaxed_in": "r²SCAN", "starting_structure": "a calculated one from the Alexandria database"}, "values": {"sites": {"Au": {"isomer_shift_mm_per_s": null, "quadrupole_splitting_mm_per_s": 0.85, "Vzz_1e21_V_per_m2": 8.02, "asymmetry": 0, "Vzz_axis": "along c"}}}, "ground_state": {"method": "r²SCAN", "program": "dft", "energy_above_hull_meV_per_atom": 77, "magnetic_order": "none"}, "notes_on_the_results": {"notes": ["The parameters are for atoms at rest. Velocities are for the γ ray of 77.3 keV. The splitting has the sign of eQVzz, for the ground level's tabulated quadrupole moment Q of +547 mb (Stone, IAEA, INDC(NDS)-0833, 2021).", "At Au the isomer shift comes out as +2.85 mm/s.", "By Löwdin's projections in the DFT code, Au's d orbitals hold 9.68 electrons, and dxy + dx²−y² − (dxz + dyz)/2 − dz² is −0.02, with z along the axis of Vzz. These counts move charge from anions to cations, so they compare only between sites with like neighbours, and to about 0.03 electron. A positive imbalance makes Vzz more positive, but uneven p orbitals, which aren't counted, often outweigh it.", "The isomer shift is against a source in Pt, from the density at the nucleus by a straight line that is fitted to the measured shifts of 12 sites. It misses those by nearly a fifth of their range, so the shift isn't given as a value."]}, "run_times": {"this_property": ["r²SCAN single point with electric field gradients (10 atoms, 1,960 k-points): 2.0 min on 4 vCPUs (Intel Xeon).", "r²SCAN single point with electric field gradients on a coarser k-mesh as a check (10 atoms, 968 k-points): 1.8 min on 4 vCPUs (Intel Xeon).", "r²SCAN single point (10 atoms, 432 k-points): 82 s on 4 vCPUs (Intel Xeon).", "Together these used 21 vCPU-minutes."]}}